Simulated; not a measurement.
{"formula": "MnGeTeO6", "space_group": "P312", "property": "dielectric response", "method": {"name": "r²SCAN+U (U = 1.7 eV on Mn) finite displacements for the vibrations and the Born charges, by forces and Berry phases, and HSE06 perturbation theory for the electronic permittivity, at 0 K, in its magnetic order and averaged over that order's domains", "program": "dft", "known_error": "In our tests of this method on magnetic insulators in which HSE06 gave a value, most of them with a U, the electronic permittivity was typically 5% from the measured one (12 crystals, whose mean errors reached 10%), and the static one typically 7% (15, many measured at room temperature, whose mean errors reached 21%)."}, "notes": ["Perturbation theory here doesn't take r²SCAN with spin, so the electronic permittivity is HSE06's, on the same structure.", "The indices and the reflectance, at normal incidence, hold well below the gap and above the vibrations, and the polarisability is by Clausius and Mossotti's relation. A single permittivity is a mean over directions, and the single index and the reflectance follow from the mean electronic permittivity. The principal indices are listed lowest first, and the birefringence is their spread.", "Tensors have x along a and y in the plane of a and b, and a Born tensor is that of the atom at its site's listed position, with a row for each direction of the field.", "The listed frequencies are harmonic, at Γ and transverse, with each degenerate set given once. Stability away from Γ wasn't calculated.", "The static permittivity is for a cell that keeps its shape, so it leaves out any part from a piezoelectric strain.", "The values leave out spin–orbit coupling.", "The remaining notes are on the crystal's structure and ground state.", "In our tests on oxides of divalent Mn or Ni, the gap in r²SCAN with a U was mostly too narrow, by up to 1.8 eV.", "r²SCAN+U can choose the wrong magnetic order, or give one to a crystal that really has none."], "structure": {"cell": {"a": 5.012, "c": 4.697}, "sites": [["Mn", "1a", 0, 0, 0], ["Ge", "1d", "1/3", "2/3", 0.5], ["Te", "1f", "2/3", "1/3", 0.5], ["O", "6l", 0.0045, 0.3655, 0.7235]], "relaxed_in": "r²SCAN+U (U = 1.7 eV on Mn)", "starting_structure": "a calculated one from the Open Quantum Materials Database"}, "values": {"static_permittivity": 10.8, "electronic_permittivity": 3.63, "ionic_permittivity": 7.15, "refractive_index": 1.91, "principal_refractive_indices": [1.805, 1.954, 1.954], "birefringence": 0.149, "reflectance_below_the_gap": 0.097, "electronic_polarisability_Å3_per_formula_unit": 11.4, "static_permittivity_tensor": [[11.6, 0, 0], [0, 11.6, 0], [0, 0, 9.24]], "electronic_permittivity_tensor": [[3.82, 0, 0], [0, 3.82, 0], [0, 0, 3.26]], "born_charges_e": [{"site": "Mn", "mean": 2.68, "tensor": [[2.53, 0, 0], [0, 2.53, 0], [0, 0, 2.98]]}, {"site": "Ge", "mean": 3.82, "tensor": [[4.44, 0, 0], [0, 4.44, 0], [0, 0, 2.59]]}, {"site": "Te", "mean": 4.8, "tensor": [[5.35, 0, 0], [0, 5.35, 0], [0, 0, 3.7]]}, {"site": "O", "mean": -1.88, "tensor": [[-2.26, -0.29, -0.2], [-0.23, -1.85, 0.37], [-0.3, 0.4, -1.55]]}], "infrared_active_frequencies_cm-1": [158, 167, 170, 279, 311, 335, 360, 478, 534, 545, 613, 642, 695], "permittivity_that_each_adds": [0.01, 1.5, 1.47, 0.0, 0.01, 1.98, 0.03, 0.38, 1.19, 0.31, 0.0, 0.2, 0.06], "other_optical_frequencies_cm-1": [391, 655, 701], "highest_polar_longitudinal_frequency_cm-1": 746}, "ground_state": {"method": "r²SCAN+U", "program": "dft", "energy_above_hull_meV_per_atom": 0, "magnetic_order": "antiferromagnetic"}, "notes_on_the_results": {"notes": ["Of the 7.15 that the ions add to the mean permittivity, 1.98 comes from the vibration at 335 cm⁻¹ (kinetic energy 82% O and 12% Ge), 1.50 from that at 167 cm⁻¹ (84% Mn) and 1.47 from that at 170 cm⁻¹ (77% Mn and 18% O). The polar vibrations' mean frequency, weighted by what each adds and taken over inverse squares, is 234 cm⁻¹.", "The lowest optical vibration's kinetic energy is 56% Ge and 38% Te, and the highest one's 100% O.", "For comparison, the crystal was relaxed again and calculated wholly in PBEsol, with a U of 3.9 eV on Mn. Its volume there is 0.6% larger. Its gap on the k-mesh is then 1.90 eV. That gives a mean electronic permittivity of 4.16 and a static one of 11.9, with the lowest vibration at 151 cm⁻¹. That relaxation, and any run in PBEsol with phonons or Berry phases, count in this record's times, but not in its values."]}, "run_times": {"this_property": ["r²SCAN+U finite-difference Γ-point phonons with their ground state (36 atoms, 36 k-points, spin-polarised): 73 min on 16 vCPUs (Intel Xeon).", "r²SCAN+U single point with Berry-phase polarisation, 55 runs (36 atoms, 5×5×5 k-mesh, spin-polarised): 43 s to 4.2 min each on 16 vCPUs, summing to 2.1 h.", "HSE06 single point (36 atoms, 12 k-points, spin-polarised): 78 s on 16 vCPUs (AMD EPYC).", "HSE06 DFPT permittivity and Born charges with their ground state (36 atoms, 12 k-points, further k-points of its own for the field's response, spin-polarised): 12 min on 32 vCPUs (Intel Xeon).", "PBEsol+U single point, 2 runs (36 atoms, spin-polarised): 18 s (30 k-points) and 41 s (120 k-points) on 16 vCPUs (AMD EPYC).", "PBEsol+U relaxation (36 atoms, 30 k-points, spin-polarised, 6 steps): 28 s on 16 vCPUs (AMD EPYC).", "PBEsol+U single point with band energies, 3 runs (36 atoms, 120 k-points, spin-polarised): from 49 s (bands at 15 k-points) to 76 s (bands at 43 k-points) on 16 vCPUs, summing to 3.0 min.", "PBEsol+U DFPT Γ-point phonons, permittivity and Born charges with their ground state (36 atoms, 36 k-points, further k-points of its own for the field's response, spin-polarised): 8.1 min on 16 vCPUs (Intel Xeon).", "Together these used 63 vCPU-hours."]}}